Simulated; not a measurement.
{"formula": "Be3Mn4Ge3O12S", "space_group": "P-43n", "property": "electronic permittivity and Born charges", "method": {"name": "HSE06 perturbation theory, with the ions held, on the structure from r²SCAN+U (U = 1.7 eV on Mn), in its magnetic order and averaged over that order's domains", "program": "dft", "known_error": "In our tests of HSE06 on 15 magnetic insulators, beside four in which it gave no value or didn't finish, the electronic permittivity was typically 6% from the measured one, and no crystal's mean error was much over 10%, except in two compounds of Eu, whose values were 20 and 51% too high."}, "notes": ["The indices and the reflectance, at normal incidence, hold well below the gap and above the vibrations, and the polarisability is by Clausius and Mossotti's relation.", "Tensors have x along a and y in the plane of a and b, and a Born tensor is that of the atom at its site's listed position, with a row for each direction of the field.", "The structure's stability wasn't tested in HSE06.", "The remaining notes are on the crystal's structure and ground state.", "In our tests on oxides, the gap in r²SCAN with a U missed measured ones by 0.5 eV on average, and was about as often too wide as too narrow.", "r²SCAN+U can choose the wrong magnetic order, or give one to a crystal that really has none."], "caution": "Some of these results are doubtful; see the notes after them.", "structure": {"cell": {"a": 8.458}, "sites": [["Be", "6c", 0.25, 0.5, 0], ["Mn", "8e", 0.1676, 0.1676, 0.1676], ["Ge", "6d", 0.25, 0, 0.5], ["O", "24i", 0.0916, 0.3545, 0.6346], ["S", "2a", 0, 0, 0]], "relaxed_in": "r²SCAN+U (U = 1.7 eV on Mn)", "starting_structure": "a calculated one from the Materials Project"}, "values": {"electronic_permittivity": 3.12, "refractive_index": 1.77, "principal_refractive_indices": [1.767, 1.767, 1.767], "birefringence": 0.0, "reflectance_below_the_gap": 0.077, "electronic_polarisability_Å3_per_formula_unit": 29.9, "electronic_permittivity_tensor": [[3.12, 0, 0], [0, 3.12, 0], [0, 0, 3.12]], "born_charges_e": [{"site": "Be", "mean": 1.95, "tensor": [[2.03, 0, 0], [0, 1.92, 0.13], [0, -0.13, 1.92]]}, {"site": "Mn", "mean": 2.13, "tensor": [[2.13, 0.02, 0.17], [0.17, 2.13, 0.02], [0.02, 0.17, 2.13]]}, {"site": "Ge", "mean": 3.22, "tensor": [[3.19, 0, 0], [0, 3.23, 0.18], [0, -0.18, 3.23]]}, {"site": "O", "mean": -1.88, "tensor": [[-2.14, 0.15, 0.03], [0.05, -1.79, -0.55], [0.01, -0.54, -1.71]]}, {"site": "S", "mean": -1.51}]}, "ground_state": {"method": "r²SCAN+U", "program": "dft", "energy_above_hull_meV_per_atom": 0, "magnetic_order": "antiferromagnetic"}, "notes_on_the_results": {"notes": ["Those differ slightly, which adds to the error of any difference between the runs, and can by itself fail a check.", "The field's k-mesh was a little too coarse. So HSE06's response is corrected by half of the change that PBEsol+U shows from that mesh to a converged one, since HSE06's electronic permittivity changed by about that share in our tests. Uncorrected, the mean electronic permittivity is 3.09."]}, "run_times": {"this_property": ["HSE06 single point (46 atoms, 4 k-points, spin-polarised): 56 s on 16 vCPUs (Intel Xeon).", "HSE06 DFPT permittivity and Born charges with their ground state (46 atoms, 4 k-points, spin-polarised): 18 min on 32 vCPUs (Intel Xeon).", "PBEsol+U single point, 2 runs (46 atoms, spin-polarised): 15 s (3×3×3 k-mesh) and 63 s (5×5×5 k-mesh) on 16 vCPUs.", "PBEsol+U single point with band energies, 2 runs (46 atoms, 5×5×5 k-mesh, spin-polarised): 2.1 min (bands at 37 k-points) and 2.6 min (bands at 59 k-points) on 16 vCPUs (Intel Xeon).", "PBEsol+U DFPT permittivity and Born charges with their ground state (46 atoms, 4 k-points, spin-polarised): 4.0 min on 16 vCPUs (Intel Xeon).", "PBEsol+U DFPT permittivity and Born charges with their ground state (46 atoms, 32 k-points, further k-points of its own for the field's response, spin-polarised): 3.3 min on 16 vCPUs (Intel Xeon).", "Together these used 13 vCPU-hours."]}}